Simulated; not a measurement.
{"property": "core-level binding energies and their shifts (XPS)", "surface": "bare amorphous InGaZnO₄", "species": "Ru(EtCp)2 (bis(ethylcyclopentadienyl)ruthenium), adsorbed whole. Its Ru is bonded to 1 Zn of the surface. Within the slab 1 Zn–O bond opened.", "structure_from": "r²SCAN+rVV10 in our DFT code relaxed it, after a search with a learned potential. It's the lowest structure found in which the adsorbate stays whole, and its reactions, which may lead lower, weren't searched for. In that functional it lies at -1.76 eV from the clean slab and the free adsorbate.", "series": ["Core levels after adsorption of compounds of Ru on bare amorphous InGaZnO₄, changing the ligands"], "slab": "The slab was cut from a glass that the learned potential PET-MAD-S 1.6 quenched from the melt, and that r²SCAN+rVV10 relaxed to zero stress. Its lower part is held, and carries three split water molecules. That potential placed the water, and annealed the slab, and r²SCAN+rVV10 then chose among several forms. Here its cell has 51 O, 12 Zn, 12 In, 12 Ga, 24 H, Ru and 14 C in all, on 1.16 nm², which makes 0.86 of the added species per nm². This is one patch of 1.2 nm² of one glass, whose sites differ from each other and from other patches'.", "definition": "A binding energy is the energy that takes one electron out of that atom's core shell, with the other electrons relaxed and the nuclei held, as in the main line of an X-ray photoelectron spectrum (XPS). It counts from the clean face's vacuum level, with the substrate's own lines held where they are on the clean face, as spectra are aligned in practice. A measured spectrum counts from the sample's Fermi level, and so lies several eV lower, so it's the distances between the lines here, the substrate's included, that compare with one. A shift is this line less the other, so that a positive one is a higher binding energy. Its initial-state part is the change in the depth of the shell's Kohn–Sham level without a hole, and its final-state part is the rest, which is negative where the hole is better screened. Satellites, multiplets and vibrations are left out.", "method": "Plane-wave PAW DFT in VASP 6.6.1, in r²SCAN, HSE06 and PBEsol, all on that one structure, with a cutoff of 450 eV, real-space projectors, Gaussian smearing of 0.05 eV, the Γ point, and the Coulomb kernel cut off across the vacuum. The PAW files are O, Zn, In_d, Ga_d, H, Ru and C. Each energy is the difference of two self-consistent total energies, with and without the hole (ΔSCF). The hole is spherical and has no spin, and the rest of the core is frozen. The runs have no spin. The electron leaves the slab. Our own classical correction turns the thin slab, with a hole in every cell, into a thick solid with one hole. It treats the hole as a charge in a layered dielectric (after Komsa and Pasquarello, Phys. Rev. Lett. 110, 095505, 2013), whose permittivity is the slab's own answer to a field in r²SCAN. With a hole the bands' fillings are held, with few or no empty bands, so VASP's warnings of too few bands and of their order are expected. The energy is minimised until a step gains under 3 meV, or for at most 16 steps (twice, if those still gain over 30), in PBEsol from the ground state's orbitals, and then in each other functional from the last one's. That aims at the state which grows out of the ground state, though where the hole pulls an empty level down, electrons can drift into it. Charges are Bader's, from critic2, and count the hole's own. They're only a rough guide to a shift, since a hole makes its atom's basin swell, and the border between two atoms of one element moves easily. So a species' gain of Bader electrons overstates what the hole draws from the slab, most of all where its atom is bonded to the surface. A bond here is a distance within about 0.4 Å of the sum of two covalent radii.", "scale": "The calculation gives only differences, so each functional is made to match one measured line of each element, which no shift depends on: Ru 3d5/2 at 280 eV from the Fermi level in ruthenium (as given by the X-Ray Data Booklet), with HSE06 made to match r²SCAN on RuCp2 gas instead; C 1s at 290.84 eV in CH4 gas (as given by Wang and Chong, 2025); Zn 2p3/2 at 1021.8 eV from the Fermi level in zinc (as given by the X-Ray Data Booklet), with HSE06 made to match r²SCAN on ZnMe2 gas instead; O 1s at 539.9 eV in H2O gas (as given by Ozaki et al., 2016); Ga 2p3/2 at 1116.4 eV from the Fermi level in gallium (as given by the X-Ray Data Booklet), with HSE06 made to match r²SCAN on GaMe3 gas instead; In 3d5/2 at 443.9 eV from the Fermi level in indium (as given by the X-Ray Data Booklet), with HSE06 made to match r²SCAN on InMe3 gas instead. ", "known_errors": "Our lab check was on OH, water and small molecules on oxides, half of them on TiO₂. r²SCAN missed 14 measured shifts between two lines of one element in one sample by 0.30 eV on average, or 11% of their mean size (HSE06 by 0.31 eV and PBEsol by 0.29 eV), and by 1.1 at most, and had the right sign in 14 of the 14 of 0.2 eV or more. It missed 4 distances between lines of unlike elements by 0.34 eV on average, or 0.16% (HSE06 by 0.26 eV and PBEsol by 0.53 eV), and by 0.5 at most. That met our own marks. It had no case like this one, with such a species on this sort of substrate, so these values' errors may be larger. A transition metal's own line in a compound is less sure: r²SCAN missed 6 measured shifts of Ti, Cr, Fe and Co between gases by 0.45 eV on average, or 18% (HSE06 by 0.30 eV). The scale of Ru, Zn, Ga and In is set in a metallic crystal, and carries over to other materials less well. On such scales r²SCAN's binding energies of gases were off from measurements by -0.1 to +0.1 eV for Sn, -1.2 to -0.3 eV for Ti, -1.1 to -0.3 eV for Cr, +0.3 to +0.4 eV for Fe and +0.2 to +0.9 eV for Co (at most 0.3%), and no other element was tested. A distance between such a line and another element's has that error too, and shifts between like compounds should be surer. On the molecules by which we chose the PAW files, r²SCAN's shifts differed on average from those of all-electron PySCF, whose whole core relaxes, by 0.34 eV for Ru (5%; 3 molecules; 0.07 eV in the final-state part alone), 0.05 eV for C (1%; 10 molecules; 0.03 eV in the final-state part alone), 0.14 eV for Zn (6%; 3 molecules; 0.29 eV in the final-state part alone), 0.03 eV for O (2%; 8 molecules; 0.05 eV in the final-state part alone), 0.04 eV for Ga (2%; 4 molecules; 0.29 eV in the final-state part alone) and 0.04 eV for In (2%; 3 molecules; 0.08 eV in the final-state part alone). In tests on a few insulators and semiconductors, a line moved by 0.03 eV on average and 0.16 at most with the holes twice as far apart, at the same coverage (21 holes, in PBEsol); by 0.03 eV on average and 0.10 at most with a thicker slab (9 holes, in PBEsol); by 0.01 eV on average and 0.08 at most with a finer k-mesh (15 holes, in PBEsol); by 0.03 eV on average and 0.13 at most with a cutoff of 600 eV and exact projectors (9 holes, in r²SCAN). Between our thin slabs of one compound, the distance of the substrate's own lines from each other varies by up to about 0.4 eV (0.7 in SrTiO₃). No shift of a surface species from a free molecule was checked against measurements, and such a one also has the error of the face's vacuum level. The lines are for this coverage, and include the field of the species in the other cells. In three PBEsol tests outside metals, a quarter of the coverage moved a line by 0.14 to 0.37 eV, or 14 to 27% of the species' change to the vacuum level. A line also depends on its structure: bonds 0.02 Å shorter moved one molecule's Hf 4f by 0.22 eV.", "substrate": {"about": "Its own lines are of a hole on one atom near the clean slab's middle, which is only 5 Å under its outermost atoms, moved by their initial-state shifts to the mean of that element's atoms there.", "binding_energy_eV": {"In 3d5/2": {"r²SCAN": 450.38, "HSE06": 450.5, "PBEsol": 450.19}, "Ga 2p3/2": {"r²SCAN": 1123.01, "HSE06": 1123.15, "PBEsol": 1122.76}, "Zn 2p3/2": {"r²SCAN": 1027.16, "HSE06": 1027.3, "PBEsol": 1027.0}, "O 1s": {"r²SCAN": 536.04, "HSE06": 536.05, "PBEsol": 536.09}}, "standard_deviation_of_those_atoms'_levels_in_r²SCAN_eV": {"In": 0.25, "Ga": 0.2, "Zn": 0.23, "O": 0.27}, "electronic_permittivity_in_the_slab's_middle_in_r²SCAN": 4.2, "change_of_the_vacuum_level_from_the_clean_face's_in_r²SCAN_eV": -1.92}, "lines": [{"line": "Ru 3d5/2", "atom": "Ru1", "which_is": "Ru in Ru(EtCp)2, bonded to 10 C, and to Zn of the surface", "atoms_like_it_with_itself": 1, "bond_lengths_ang": {"C": "2.16 to 2.23", "surface Zn": [2.52]}, "height_over_the_clean_face's_outermost_heavy_atom_ang": 1.6, "binding_energy_eV": {"r²SCAN": 287.19, "HSE06": 287.23, "PBEsol": 287.01}, "shifts": [{"from": "free Ru(EtCp)2's Ru bonded to 10 C", "eV": {"r²SCAN": 1.71, "HSE06": 1.75, "PBEsol": 1.59}, "initial-state_part_in_r²SCAN_eV": 2.73, "final-state_part_in_r²SCAN_eV": -1.02}], "in_r²SCAN": {"bader_charge_without_and_with_the_hole_e": [0.55, 0.31], "species'_gain_of_bader_electrons_with_the_hole": 0.2, "correction_for_the_hole's_images_already_included_eV": 3.16}}, {"line": "C 1s", "atom": "C2", "which_is": "C in Ru(EtCp)2, bonded to H, 2 C and Ru", "atoms_like_it_with_itself": 8, "bond_lengths_ang": {"H": [1.08], "C": [1.42, 1.43], "Ru": [2.21]}, "height_over_the_clean_face's_outermost_heavy_atom_ang": 1.8, "binding_energy_eV": {"r²SCAN": 291.18, "HSE06": 291.31, "PBEsol": 291.2}, "shifts": [{"from": "free Ru(EtCp)2's C bonded to H, 2 C and Ru (the one at 289.87 eV in r²SCAN, 1.43, 1.43 and 2.18 Å from its heavy neighbours)", "eV": {"r²SCAN": 1.31, "HSE06": 1.36, "PBEsol": 1.2}, "initial-state_part_in_r²SCAN_eV": 2.23, "final-state_part_in_r²SCAN_eV": -0.92}], "in_r²SCAN": {"bader_charge_without_and_with_the_hole_e": [-0.14, -1.23], "species'_gain_of_bader_electrons_with_the_hole": 0.13, "range_of_the_like_atoms'_initial-state_shifts_from_this_one_eV": [-0.31, 0.18], "correction_for_the_hole's_images_already_included_eV": 3.17}}, {"line": "C 1s", "atom": "C3", "which_is": "C in Ru(EtCp)2, bonded to 3 C and Ru", "atoms_like_it_with_itself": 2, "bond_lengths_ang": {"C": [1.42, 1.44, 1.5], "Ru": [2.2]}, "height_over_the_clean_face's_outermost_heavy_atom_ang": 2.5, "binding_energy_eV": {"r²SCAN": 291.35, "HSE06": 291.5, "PBEsol": 291.41}, "shifts": [{"from": "free Ru(EtCp)2's C bonded to 3 C and Ru", "eV": {"r²SCAN": 1.39, "HSE06": 1.44, "PBEsol": 1.28}, "initial-state_part_in_r²SCAN_eV": 2.24, "final-state_part_in_r²SCAN_eV": -0.85}], "in_r²SCAN": {"bader_charge_without_and_with_the_hole_e": [-0.05, -1.2], "species'_gain_of_bader_electrons_with_the_hole": 0.15, "range_of_the_like_atoms'_initial-state_shifts_from_this_one_eV": [0.0, 0.06], "correction_for_the_hole's_images_already_included_eV": 3.22}}, {"line": "C 1s", "atom": "C4", "which_is": "C in Ru(EtCp)2, bonded to 3 H and C", "atoms_like_it_with_itself": 2, "bond_lengths_ang": {"H": [1.09, 1.09, 1.09], "C": [1.52]}, "height_over_the_clean_face's_outermost_heavy_atom_ang": 3.3, "binding_energy_eV": {"r²SCAN": 290.98, "HSE06": 291.03, "PBEsol": 290.92}, "shifts": [{"from": "free Ru(EtCp)2's C bonded to 3 H and C", "eV": {"r²SCAN": 0.71, "HSE06": 0.74, "PBEsol": 0.63}, "initial-state_part_in_r²SCAN_eV": 1.51, "final-state_part_in_r²SCAN_eV": -0.8}], "in_r²SCAN": {"bader_charge_without_and_with_the_hole_e": [0.0, -1.1], "species'_gain_of_bader_electrons_with_the_hole": 0.12, "range_of_the_like_atoms'_initial-state_shifts_from_this_one_eV": [0.0, 0.09], "correction_for_the_hole's_images_already_included_eV": 3.35}}, {"line": "C 1s", "atom": "C5", "which_is": "C in Ru(EtCp)2, bonded to 2 H and 2 C", "atoms_like_it_with_itself": 2, "bond_lengths_ang": {"H": [1.09, 1.1], "C": [1.5, 1.52]}, "height_over_the_clean_face's_outermost_heavy_atom_ang": 3.6, "binding_energy_eV": {"r²SCAN": 291.61, "HSE06": 291.67, "PBEsol": 291.56}, "shifts": [{"from": "free Ru(EtCp)2's C bonded to 2 H and 2 C", "eV": {"r²SCAN": 1.18, "HSE06": 1.21, "PBEsol": 1.09}, "initial-state_part_in_r²SCAN_eV": 1.91, "final-state_part_in_r²SCAN_eV": -0.73}], "in_r²SCAN": {"bader_charge_without_and_with_the_hole_e": [0.06, -1.09], "species'_gain_of_bader_electrons_with_the_hole": 0.12, "range_of_the_like_atoms'_initial-state_shifts_from_this_one_eV": [0.0, 0.07], "correction_for_the_hole's_images_already_included_eV": 3.37}}, {"line": "Zn 2p3/2", "atom": "Zn6", "which_is": "surface Zn bonded to 2 O, and to Ru of the species", "atoms_like_it_with_itself": 1, "bond_lengths_ang": {"O": [1.88, 1.91], "species Ru": [2.52]}, "height_over_the_clean_face's_outermost_heavy_atom_ang": -0.9, "binding_energy_eV": {"r²SCAN": 1027.6, "HSE06": 1027.75, "PBEsol": 1027.46}, "shifts": [{"from": "the substrate's own line", "eV": {"r²SCAN": 0.44, "HSE06": 0.45, "PBEsol": 0.46}, "initial-state_part_in_r²SCAN_eV": 0.81, "final-state_part_in_r²SCAN_eV": -0.37}], "in_r²SCAN": {"bader_charge_without_and_with_the_hole_e": [1.08, 1.55], "correction_for_the_hole's_images_already_included_eV": 2.98}}, {"line": "O 1s", "atom": "O7", "which_is": "surface O bonded to Ga and 2 Zn", "atoms_like_it_with_itself": 1, "bond_lengths_ang": {"Ga": [1.81], "Zn": [1.96, 2.03]}, "height_over_the_clean_face's_outermost_heavy_atom_ang": -2.6, "binding_energy_eV": {"r²SCAN": 535.65, "HSE06": 535.64, "PBEsol": 535.75}, "shifts": [{"from": "the substrate's own line", "eV": {"r²SCAN": -0.38, "HSE06": -0.41, "PBEsol": -0.33}, "initial-state_part_in_r²SCAN_eV": -0.36, "final-state_part_in_r²SCAN_eV": -0.02}], "in_r²SCAN": {"bader_charge_without_and_with_the_hole_e": [-1.27, -0.79], "correction_for_the_hole's_images_already_included_eV": 2.76}}], "agreement_of_the_functionals": {"shifts_whose_sign_they_agree_on": 7, "shifts_whose_sign_they_disagree_on": 0, "their_mean_span": "0.11 eV, or 11% of the shifts' mean size"}, "clean_face's_top_atoms'_binding_energies_in_r²SCAN_eV": ["Zn bonded to 3 O, 3.0 Å deep: 1027.48", "Zn bonded to 3 O, 1.9 Å deep: 1028.13", "O bonded to Ga and In, 0.0 Å deep: 535.19", "O bonded to 2 Ga and Zn, 3.1 Å deep: 536.43", "O bonded to Zn and 2 Ga, 0.9 Å deep: 537.14", "O bonded to Ga, Zn and In, 2.0 Å deep: 536.06", "O bonded to Ga, Zn and In, 2.1 Å deep: 536.50", "O bonded to 3 Ga, 2.8 Å deep: 535.98", "O bonded to 3 Ga, 1.5 Å deep: 537.15", "O bonded to 2 Ga, 0.4 Å deep: 535.70"], "structure": {"about": "In Å, with z along the outward normal. The atoms with lines are numbered, and the rest of the species and the slab's nearest atoms follow.", "cell_ang": [[10.829, 0.0, 0.0], [0.318, 10.751, 0.0], [0.0, 0.0, 26.0]], "atoms": ["Ru1 0.00 0.00 0.00", "C2 -1.41 1.68 0.26", "C3 1.98 0.25 0.91", "C4 2.06 2.67 1.68", "C5 2.34 1.21 2.00", "Zn6 -0.01 0.25 -2.51", "O7 -8.47 -1.92 -4.15", "C 2.10 0.49 -0.49", "C 1.53 -1.10 1.08", "C 1.37 -1.70 -0.20", "C 1.74 -0.72 -1.18", "H 2.39 1.43 -0.96", "H 1.82 0.91 2.92", "H 3.41 1.08 2.21", "H 2.56 2.98 0.76", "H 2.40 3.31 2.49", "H 0.99 2.83 1.54", "H 1.32 -1.58 2.02", "H 1.03 -2.70 -0.42", "H 1.89 -0.93 -2.24", "C -2.14 -0.45 -0.27", "C -1.82 -0.44 1.12", "C -2.00 -1.56 2.10", "C -1.92 -2.95 1.47", "C -1.36 0.89 1.44", "C -1.90 0.86 -0.80", "H -2.51 -1.30 -0.81", "H -1.27 -1.45 2.90", "H -2.98 -1.43 2.57", "H -0.97 -3.09 0.95", "H -2.71 -3.11 0.74", "H -2.01 -3.72 2.24", "H -1.02 1.22 2.41", "H -1.14 2.72 0.17", "H -2.18 1.22 -1.78", "Ga -9.13 -2.12 -5.83", "O 1.01 1.48 -3.50", "O -1.29 -0.60 -3.63", "Zn -7.58 -3.34 -3.14", "Zn -6.67 -0.99 -3.96", "O -7.70 3.27 -1.57", "O -1.71 2.37 -3.98", "O -1.04 -3.38 -1.93", "O -4.32 2.72 -2.50", "O -8.85 -4.46 -2.37", "O -9.11 -0.33 -6.41", "O -5.88 -2.61 -3.19", "O -0.14 -3.43 -4.39", "In -6.27 2.49 -2.78", "Ga -1.46 -2.40 -3.43", "O -7.93 -2.89 -7.03", "Ga 0.02 2.96 -3.98", "Ga -3.55 2.75 -4.10", "O -6.97 0.86 -3.82", "Ga 0.15 -4.42 -2.85", "O -5.64 -1.07 -5.65", "In -1.85 0.63 -5.28", "In -8.50 1.32 -5.23", "O -10.53 -3.07 -6.76"]}, "run_times": ["the ground state of a slab in VASP, in PBEsol and then r²SCAN and then HSE06, with its answer to a field (126 atoms): 2,888 s on 16 vCPUs (AMD EPYC).", "a core hole of a slab in VASP, in PBEsol and then r²SCAN and then HSE06, 7 runs (126 atoms): 952 to 1,412 s each on 16 vCPUs (AMD EPYC, Intel Xeon)."]}